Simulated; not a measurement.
{"what": "Modifying a surface, as before an etch: added HF, on bare wurtzite ZnO(10-10)", "coverage": "8 HF molecules in the cell, which is 6.0 per nm², or 1 for each (1×1) cell of the unreconstructed face", "series": "The coverage changes, through 1, 2, 4, 6, 8 and 12 in the cell.", "method": "Plane-wave PAW DFT in our DFT code, with a smooth cutoff centred on 570 eV, a Γ-centred 2×2 mesh, a dipole correction, and Gaussian smearing of 0.02 eV, extrapolated to zero. Slabs and gases were relaxed in r²SCAN+rVV10. RPBE, rev-vdW-DF2 and HSE06 are single points on the r²SCAN+rVV10 structures and lattice, and of those only rev-vdW-DF2 has dispersion. The cell keeps the untreated lattice, so a modified layer can be strained. Energies have no zero-point, thermal or spin–orbit terms, and none is a barrier. Each slab's energy had a search for lower electronic states, spin-polarised ones included (a lighter one in HSE06). Each gas is the lowest of a few shapes, in each functional's own lowest spin, which needn't be the measured ground state.", "starting_surface": "Zn₆₄O₆₄, over 134.1 Å². The slab was cut from the bulk crystal, with 4 bilayers, of which the lowest 2 are held. Its back is bare and relaxed.", "search": "Basin hopping with short anneals, on the learned potentials PET-MAD-XS and PET-MAD-S (1.6), which have no spin, tried 25,811 structures, with the added atoms on the surface, in its bonds and beneath it. The lowest structures at a lower coverage (repeated at other sites) and with other added elements were also tried here, first on a learned potential. The surface's own atoms could move, but none was added or lost. A structure didn't count if a molecule had come off (but for a hydride that hydrogen bonds hold), if two like added atoms had bonded, if one lay among the held atoms, or if it stood over 6 Å above the starting top. DFT calculated 16 of them and relaxed 11, with PET-MAD-S choosing the optimiser's steps. The lowest in this cell needn't be the real surface's form, nor one that it can reach.", "known_errors": "This surface's values haven't been checked against measurements. On elemental metals, r²SCAN+rVV10 overbound 14 measured adatoms by a mean 12% of their bonds (0.41 eV), and RPBE erred by 5%. Against nine measured enthalpies of reactions among main-group gases, the bare electronic energies were off by a mean 2% (0.16 eV) in r²SCAN+rVV10, 8% in RPBE, 5% in rev-vdW-DF2 and 2% in HSE06. Against four of tungsten's fluorides, which also lack spin–orbit coupling, r²SCAN+rVV10 overbound by a mean 7% (0.9 eV). Removal energies haven't been checked against measurements, and aren't etch rates. They can jump by several eV between coverages, with how well the hole heals. Of about 1,600 whose remaining atoms another calculation also reached, a fifth were over 10% lower with the rest in its lowest known form. RPBE's removal energies can be far below the others'. In one test each on Si, TiN and HfO₂, relaxing the slabs in RPBE at its own volume raised them by 1, 5 and 19% (up to 0.65 eV), which closed under a fifth of that difference. A second search, twice as hard and from another seed, ended over 0.05 eV a cell above or below the first in 3 of 78 plain overlayers, and in 33 of 76 rebuilt layers. Those 33 differed by a median 3% of the mean reaction energy (0.04 eV), and four by over 10%. On the same structures and one k-point, VASP differed from our DFT code by a mean 0.7% in both 173 reaction energies (0.01 eV) and 100 removal energies (0.03 eV). Lower structures can still have been missed. A rebuilt layer's shift of levels depends on the structure that its search ended in, which all the methods share. In 76 such layers a second search moved it by a mean 22% (0.24 eV) in r²SCAN+rVV10, and by up to 2 eV, with a change of sign. It moved 78 plain overlayers' shifts by a mean 4%, and seven of those by 0.05 to 0.5 eV.", "lowest_structure_in_r²SCAN+rVV10": "Back bonds broken in the cell: 6. Added atoms that lie beneath a neighbour, other than H on N, O or a halogen: 0. Still whole: 0 of the 8 HF. New bonds among the surface's own atoms: 2 Zn–O. A structure with no broken back bond, and no added atom beneath a neighbour, is within 0.01 eV for each added atom, which is too near to rank. Formed, and still on the surface: 2 H₂O (2 bonded to an atom of the surface).", "reaction_energies_eV (negative is downhill)": [{"reaction": "HF(g) → HF(surface, split or whole)", "mean_from_the_starting_surface": {"r²SCAN+rVV10": -1.59, "RPBE": -1.11, "rev-vdW-DF2": -1.4, "HSE06": -1.39}, "methods_on_its_sign": "they agree", "mean_from_6_to_8_in_the_cell": {"r²SCAN+rVV10": -1.36, "RPBE": -0.86, "rev-vdW-DF2": -1.17, "HSE06": -1.13}}], "taking_off_an_atom": {"about": "The energy to take one atom of the surface into the gas, alone or with ligands from within 5 Å. PET-MAD-S ranked up to 12 unlike atoms that have enough within that reach, mostly with only their own and the nearest others, and DFT relaxed what the easiest of those left behind. That had no further search, so each value is an upper bound on its reaction's energy in this cell. A lone atom was taken from a modified site. Bonds and moves are net changes, since a like atom can drop into the hole. Only these products were tried.", "from_this_surface": [{"leaves_as": "ZnF₂(g)", "its_unpaired_electrons_in_r²SCAN+rVV10": 0, "energy_eV": {"r²SCAN+rVV10": 3.74, "RPBE": 2.09, "rev-vdW-DF2": 3.1, "HSE06": 3.0}, "methods_on_the_sign": "they agree", "bonds_cut": {"Zn–O": 2, "Zn–F": 3}, "its_ligands": "It had 2 of its 2 ligands, but by the net change it left 1 of those behind, and took 1 from other atoms.", "atoms_tried": 7, "largest_move_of_the_rest_Å": 1.04}, {"leaves_as": "H₂O(g)", "its_unpaired_electrons_in_r²SCAN+rVV10": 0, "energy_eV": {"r²SCAN+rVV10": 1.55, "RPBE": 0.95, "rev-vdW-DF2": 1.37, "HSE06": 1.28}, "methods_on_the_sign": "they agree", "bonds_cut": {"Zn–O": 1}, "its_ligands": "It had 2 of its 2 ligands already.", "atoms_tried": 6, "largest_move_of_the_rest_Å": 0.41}]}, "the_modified_layer": {"about": "All in r²SCAN+rVV10, as means over each group. For the surface's own atoms, two numbers are the values before and after the modification. Bonds are judged by distance. A back bond joins two of the starting surface's atoms, other than H and terminal groups, and counts as broken once it's 25% longer or another atom has gone into it. ICOHP (more negative for a stronger covalent bond, and not a bond energy) and the bond order ICOBI come from our DFT code's own, still provisional projection, and compare only between bonds of the same elements. Bader's charges are left out where their basins are in doubt. Löwdin's depend on the projection, and show only trends.", "added_atoms": [{"atoms": "4 F, bonded to 1 Zn", "height_over_those_Å": 1.35, "Bader_charge_e": -0.78, "Löwdin_charge_e": -0.69, "F–Zn": {"length_Å": 1.913, "range_Å": [1.89, 1.94], "ICOHP_eV": -1.83, "ICOBI": 0.21}}, {"atoms": "2 F, bonded to 2 Zn", "height_over_those_Å": 1.27, "Bader_charge_e": -0.75, "Löwdin_charge_e": -0.72, "F–Zn": {"length_Å": 1.993, "range_Å": [1.88, 2.11], "ICOHP_eV": -1.56, "ICOBI": 0.19}}, {"atoms": "2 F, bonded to 3 Zn", "height_over_those_Å": 0.41, "Bader_charge_e": -0.79, "Löwdin_charge_e": -0.73, "F–Zn": {"length_Å": 2.047, "range_Å": [2.0, 2.12], "ICOHP_eV": -1.18, "ICOBI": 0.12}}, {"atoms": "8 H, bonded to 1 O", "height_over_those_Å": 0.51, "Bader_charge_e": 0.65, "Löwdin_charge_e": 0.42, "H–O": {"length_Å": 0.984, "ICOHP_eV": -9.09, "ICOBI": 0.72}}], "lowest_and_highest_added_atom_over_the_starting_top_Å": [-0.25, 2.02], "mean_distance_to_the_nearest_like_added_atom_Å": {"F": 3.12, "H": 2.31}, "the_surface's_atoms": [{"atoms": "4 O, bonded to 1 H of the added atoms", "rise_Å": 0.02, "Bader_charge_e": [-1.24, -1.28], "change_of_Löwdin_charge_e": 0.23, "back_bonds_an_atom": {"before": 3.0, "kept": 3.0}, "kept_back_bonds": {"to": "Zn", "length_Å": [1.885, 2.011], "ICOHP_eV": [-2.56, -1.76], "ICOBI": [0.339, 0.22]}}, {"atoms": "2 lifted O, bonded to 2 H of the added atoms", "rise_Å": 1.77, "Bader_charge_e": [-1.24, -1.23], "change_of_Löwdin_charge_e": 0.5, "back_bonds_an_atom": {"before": 3.0, "kept": 0.0, "broken": 3.0, "new": {"Zn": 1.0}}}, {"atoms": "6 Zn, bonded to 1 F of the added atoms", "rise_Å": 0.03, "Bader_charge_e": [1.27, 1.34], "change_of_Löwdin_charge_e": 0.02, "back_bonds_an_atom": {"before": 3.7, "kept": 3.0, "broken": 0.7}, "kept_back_bonds": {"to": "O", "length_Å": [1.946, 1.958], "ICOHP_eV": [-2.12, -2.07], "ICOBI": [0.27, 0.264]}}, {"atoms": "4 Zn, bonded to 2 F of the added atoms", "rise_Å": 0.5, "Bader_charge_e": [1.24, 1.38], "change_of_Löwdin_charge_e": 0.06, "back_bonds_an_atom": {"before": 3.0, "kept": 2.5, "broken": 0.5}, "kept_back_bonds": {"to": "O", "length_Å": [1.898, 2.016], "ICOHP_eV": [-2.33, -1.8], "ICOBI": [0.312, 0.234]}}], "broken_back_bonds_in_the_cell": 6}, "levels_eV": {"about": "The edges are the highest filled and lowest empty levels on the mesh, from the vacuum over the top face. The whole slab's are often states of its untreated back. They are a thin slab's, which may be surface states, and aren't the bulk's ionisation energy or electron affinity.", "edges": {"r²SCAN+rVV10": {"before": {"whole_slab": [-5.91, -4.65]}, "after": {"whole_slab": [-6.76, -5.43]}}, "HSE06": {"before": {"whole_slab": [-6.7, -4.17]}, "after": {"whole_slab": [-7.69, -5.06]}}}, "rise_of_the_vacuum_level_over_the_held_atoms'_potential": {"r²SCAN+rVV10": 0.83, "RPBE": 0.85, "rev-vdW-DF2": 0.77, "HSE06": 0.96}}, "other_structures": {"others_that_r²SCAN+rVV10_relaxed_to_within_0.01_to_0.2_eV_a_cell": 6, "some_with_other_sites_or_bonds (which needn't be the next lowest)": [{"r²SCAN+rVV10_energy_above_this_one_eV_a_cell": 0.03, "added_atoms": "8 F bonded to 1 Zn; 8 H bonded to 1 O. Broken bonds of the surface's own: 0."}]}, "structure": {"about": "Relaxed in r²SCAN+rVV10, in Cartesian Å, and without its 64 deepest atoms.", "cell": [[12.903, 0.0, 0.0], [0.0, 10.392, 0.0], [0.0, 0.0, 29.0]], "added": ["H 8.79 6.48 13.34", "H 2.34 1.28 13.34", "H 0.72 1.36 13.24", "H 7.16 6.56 13.24", "F 4.38 1.33 12.86", "F 10.83 6.53 12.86", "F 5.48 6.39 12.85", "F 11.94 1.19 12.85", "F 9.38 2.69 12.74", "F 2.93 7.89 12.74", "H 4.73 10.23 12.17", "H 11.18 5.03 12.17", "H 4.95 4.96 12.17", "H 11.40 10.16 12.17", "F 1.58 9.69 11.07", "F 8.03 4.50 11.07"], "others": ["O 8.02 7.01 13.09", "O 1.57 1.82 13.09", "Zn 11.14 2.46 11.61", "Zn 4.69 7.65 11.61", "Zn 11.26 7.65 11.40", "Zn 4.80 2.46 11.40", "O 4.82 9.68 11.35", "O 11.27 4.48 11.35", "O 4.86 4.43 11.33", "O 11.31 9.63 11.33", "Zn 8.17 2.39 11.33", "Zn 1.72 7.59 11.33", "O 1.64 4.54 11.29", "O 8.09 9.73 11.29", "Zn 8.05 7.84 11.28", "Zn 1.60 2.64 11.28", "O 6.49 1.95 10.50", "O 0.04 7.15 10.50", "Zn 6.51 10.32 10.46", "Zn 0.06 5.13 10.45", "O 6.39 7.22 10.40", "O 12.84 2.02 10.39", "Zn 9.63 10.33 10.38", "Zn 3.18 5.13 10.38", "O 3.21 1.93 10.33", "O 9.66 7.13 10.33", "Zn 12.79 0.12 10.33", "Zn 6.34 5.31 10.33", "Zn 9.75 5.20 10.32", "Zn 3.30 0.01 10.32", "O 9.77 1.88 10.28", "O 3.31 7.08 10.28", "Zn 0.01 7.74 8.58", "Zn 6.46 2.55 8.58", "O 12.89 9.72 8.56", "O 6.44 4.53 8.56", "O 6.43 9.78 8.55", "O 12.88 4.58 8.55", "Zn 6.44 7.80 8.53", "Zn 12.89 2.61 8.53", "O 3.23 9.73 8.51", "O 9.68 4.53 8.51", "O 9.69 9.72 8.50", "O 3.24 4.53 8.50", "Zn 9.67 7.76 8.47", "Zn 3.22 2.57 8.47", "Zn 9.71 2.55 8.47", "Zn 3.25 7.75 8.47", "Zn 1.61 5.18 7.63", "Zn 8.06 10.37 7.63", "Zn 1.59 10.37 7.62", "Zn 8.05 5.17 7.62", "Zn 4.85 5.18 7.61", "Zn 11.30 10.37 7.61", "Zn 4.84 10.39 7.60", "Zn 11.29 5.19 7.60", "O 4.86 1.96 7.58", "O 11.32 7.16 7.58", "O 1.60 7.15 7.58", "O 8.05 1.95 7.58", "O 8.04 7.14 7.57", "O 1.59 1.95 7.57", "O 4.87 7.14 7.54", "O 11.32 1.94 7.54"]}, "run_times": ["r²SCAN+rVV10 relaxation of the starting surface in our DFT code, with other functionals' single points (128 atoms): 846 s on 16 vCPUs (AMD EPYC).", "r²SCAN+rVV10 relaxations of a gas in our DFT code, with other functionals' single points, 3 runs (2 to 3 atoms): 800 to 1,851 s each on 8 vCPUs (AMD EPYC, Intel Xeon).", "relaxations with the treatment undone, on the learned potential PET-MAD-S (1.6): 25 s on 16 vCPUs (AMD EPYC).", "HSE06 single points in our DFT code, from r²SCAN+rVV10's states, 2 runs (128 to 144 atoms): 46 to 107 s each on one H200.", "basin hopping on the learned potentials PET-MAD-XS and PET-MAD-S (1.6), 2 runs (144 atoms): 4,240 to 4,746 s each on 16 vCPUs (AMD EPYC, Intel Xeon).", "r²SCAN+rVV10 relaxations of a coverage's candidates in our DFT code, with other functionals' single points (144 atoms): 1,811 s on 16 vCPUs (AMD EPYC).", "relaxations with a learned potential, and not DFT, 3 runs (144 atoms): 1 to 2 s each on one shared H100.", "r²SCAN+rVV10 relaxations of the surfaces that products leave behind, in our DFT code, with other functionals' single points (141 atoms): 1,738 s on 16 vCPUs (AMD EPYC)."]}